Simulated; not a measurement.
{"formula": "Fe2ZrGa", "space_group": "Pmma", "property": "relaxed structure and formation energy", "method": {"name": "r²SCAN", "program": "dft", "known_error": "On magnetic metals in our tests, it missed measured formation enthalpies by 0.08 eV per atom and volumes by 2% on average. Its competing phases and elements may have used any of our builds. Put on one zero, their energies agreed within 0.13 meV per atom in nine of ten, but about one magnetic run in fifty ended in another state."}, "notes": ["A learned potential took the relaxation's first steps, and DFT finished it. No distortion of lower symmetry was looked for, except any that an order of spins or orbitals brings, so the crystal may be unstable against one.", "The hull is built from a list of measured and predicted phases of these elements, in the same method. Most of those were relaxed by a learned potential and then loosely by DFT, which in a few left the potential's cell as it was.", "In our tests the cohesive energies of 22 transition metals missed by 0.4 eV per atom on average, and a compound carries its elements' errors in proportion.", "The states at the Fermi level are averaged over about 0.1 eV.", "A label such as Fe1 counts that element's sites, in the structure's order.", "r²SCAN puts the magnetic metals Cr, Fe and Co too low in energy beside many of their compounds, so one that has been made can seem unstable, most of all where that element is among its competing phases. In our tests, the formation energies of CoSb, Co₂P, Zr₂Co, HfCo₂, FeGe, FeSi and Cr₃Si lay about 0.1 to 0.2 eV per atom above measured ones, but those of Pt's alloys with Cr or Fe (CrPt₃, FePt, FePt₃ and Fe₃Pt) lay about as far below.", "r²SCAN can give a metal moments that are too large, or that the real one lacks, and can choose the wrong order."], "values": {"formation_energy_eV_per_atom": -0.255, "energy_above_hull_meV_per_atom": 107, "cohesive_energy_eV_per_atom": 4.72, "band_gap_eV": 0.0, "states_at_fermi_level_per_eV_per_atom": 0.57, "unenhanced_sommerfeld_coefficient_mJ_per_K2_per_mol_of_atoms": 1.34, "density_g_per_cm3": 7.43, "volume_Å3_per_atom": 15.23, "magnetic_order": "antiferromagnetic", "kind_of_order_is_decided_in_this_method": true, "net_moment_μB_per_formula_unit": 0.0, "dimensions_of_bonding": 3, "is_polar": false, "nearest_neighbours_Å": {"Fe–Fe": 2.4, "Fe–Ga": 2.51, "Fe–Zr": 2.71}, "neighbours": {"Fe1": "6 Fe (2 at 2.40 and 4 at 2.42 Å), 2 Ga at 2.58 Å and 4 Zr at 3.06 Å [distorted icosahedron]", "Fe2": "6 Fe (4 at 2.42 and 2 at 2.81 Å), 2 Ga at 2.51 Å and 3 Zr (2 at 2.71 and 1 at 2.74 Å)", "Zr": "7 Fe (2 at 2.71, 1 at 2.74 and 4 at 3.06 Å), 6 Ga (2 at 2.92 and 4 at 3.12 Å) and 2 Zr at 3.41 Å", "Ga": "4 Fe (2 at 2.51 and 2 at 2.58 Å), 6 Zr (2 at 2.92 and 4 at 3.12 Å) and 2 Ga at 3.03 Å"}, "lowest_mixture_of_other_formulas": [{"formula": "ZrGa", "space_group": "I4_1/amd", "share_of_atoms": 0.5, "formation_energy_eV_per_atom": -0.724, "structure_is_from": "the Materials Project"}, {"formula": "Fe", "share_of_atoms": 0.5}], "energy_above_that_mixture_meV_per_atom": 107}, "structure": {"cell": {"a": 4.793, "b": 3.951, "c": 6.434}, "sites": [["Fe", "2a", 0, 0, 0], ["Fe", "2f", 0.25, 0.5, 0.1145], ["Zr", "2f", 0.25, 0.5, 0.689], ["Ga", "2e", 0.25, 0, 0.3554]], "relaxed_in": "r²SCAN", "before_relaxation": {"source": "a calculated one from the Alexandria database", "space_group": "Pmma", "cell": {"a": 4.767, "b": 3.941, "c": 6.444}, "sites": [["Fe", "2a", 0, 0, 0], ["Fe", "2f", 0.25, 0.5, 0.1157], ["Zr", "2f", 0.25, 0.5, 0.6915], ["Ga", "2e", 0.25, 0, 0.3552]]}}, "notes_on_the_results": {"notes": ["The formation energy is relative to ferromagnetic bcc Fe, ω-Zr (lower in r²SCAN than its usual form) and α-Ga.", "Another structure of this formula, one built by analogy in space group Fm-3m, lies 166 meV per atom above the crystal."]}, "run_times": {"relaxation_and_ground_state": ["The learned potential PET-OMat, first guess at the structure, which DFT may not use (8 atoms): 14 s on 4 vCPUs (AMD EPYC).", "r²SCAN single point, 6 runs (8 atoms, spin-polarised): from 26 s (72 k-points) to 91 s (336 k-points, light settings) on 4 vCPUs (AMD EPYC), summing to 5.7 min.", "r²SCAN relaxation, 3 runs (spin-polarised): from 13 s (8 atoms, 320 k-points, 2 steps) to 18 s (16 atoms, 168 k-points, 5 steps) on 16 vCPUs (AMD EPYC), summing to 48 s.", "r²SCAN single point, 7 runs (8 atoms, light settings): from 14 s (336 k-points) to 55 s (336 k-points, spin-polarised) on 4 vCPUs (AMD EPYC), summing to 3.1 min.", "r²SCAN single point, 21 runs (spin-polarised): from 9 s (16 atoms, 150 k-points, light settings) to 32 s (16 atoms, 189 k-points, light settings) on 16 vCPUs (AMD EPYC), summing to 5.9 min.", "r²SCAN single point with band energies (16 atoms, 378 k-points, bands at 179 k-points, spin-polarised): 50 s on 16 vCPUs (AMD EPYC).", "Together these used 2.6 vCPU-hours."]}}